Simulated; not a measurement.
{"formula": "C8H12HgN2S2", "space_group": "C2/c", "property": "electric field gradients and quadrupole couplings", "method": {"name": "r²SCAN+rVV10", "program": "dft", "known_error": "These runs use's own PAW data, which differ from the ground state's."}, "notes": ["The gradients are for atoms at rest. Vzz is the tensor's principal value of largest size. A coupling is the size of eQVzz/h, for the isotope's tabulated quadrupole moment Q (Stone, IAEA, INDC(NDS)-0833, 2021). A site's number counts its element's sites in the structure's order.", "Spin–orbit coupling is left out, which can move the gradients at and beside Hg. In our tests it moved some heavy elements' by next to nothing, and Bi's in Bi₂Se₃ by over half.", "We haven't compared a gradient at Hg with measurement, so the known error doesn't cover it.", "Our tests had no ²H, and no ¹⁴N in a molecule. Where water or a CH₃, NH₃ or NH₄ group turns, a measured coupling is an average, and can be far smaller.", "The remaining notes are on the crystal's structure and ground state.", "The gap in r²SCAN+rVV10 is typically 20 to 30% too narrow, by our tests."], "structure": {"cell": {"a": 12.804, "b": 7.005, "c": 11.581, "beta": 101.73}, "sites": [["N", "8f", 0.0601, 0.2366, 0.1536], ["H", "8f", 0.0487, 0.2546, 0.0646], ["H", "8f", 0.0341, 0.0638, 0.6616], ["H", "8f", 0.0812, 0.0805, 0.3666], ["H", "8f", 0.1401, 0.2152, 0.1809], ["H", "8f", 0.1416, 0.4452, 0.6085], ["H", "8f", 0.2166, 0.1416, 0.6925], ["Hg", "4e", 0, 0.5305, 0.25], ["C", "8f", 0.0005, 0.0718, 0.1845], ["C", "8f", 0.1889, 0.3597, 0.5604], ["C", "8f", 0.2064, 0.4246, 0.4517], ["C", "8f", 0.2312, 0.1876, 0.6077], ["S", "8f", 0.1522, 0.3554, 0.8929]], "relaxed_in": "r²SCAN+rVV10", "starting_structure": "a measured one from the Crystallography Open Database"}, "values": {"sites": {"N": {"Vzz_1e21_V_per_m2": -7.12, "asymmetry": 0.28, "isotope": "14N", "quadrupole_coupling_size_MHz": 3.52, "highest_NQR_line_MHz": 2.88}, "H1": {"Vzz_1e21_V_per_m2": 3.3, "asymmetry": 0.12, "isotope": "2H", "quadrupole_coupling_size_MHz": 0.228, "highest_NQR_line_MHz": 0.178}, "H2": {"Vzz_1e21_V_per_m2": 2.54, "asymmetry": 0.05, "isotope": "2H", "quadrupole_coupling_size_MHz": 0.176, "highest_NQR_line_MHz": 0.134}, "H3": {"Vzz_1e21_V_per_m2": 2.55, "asymmetry": 0.06, "isotope": "2H", "quadrupole_coupling_size_MHz": 0.176, "highest_NQR_line_MHz": 0.135}, "H4": {"Vzz_1e21_V_per_m2": 3.35, "asymmetry": 0.13, "isotope": "2H", "quadrupole_coupling_size_MHz": 0.232, "highest_NQR_line_MHz": 0.181}, "H5": {"Vzz_1e21_V_per_m2": 2.79, "asymmetry": 0.06, "isotope": "2H", "quadrupole_coupling_size_MHz": 0.193, "highest_NQR_line_MHz": 0.147}, "H6": {"Vzz_1e21_V_per_m2": 2.72, "asymmetry": 0.04, "isotope": "2H", "quadrupole_coupling_size_MHz": 0.188, "highest_NQR_line_MHz": 0.143}, "Hg": {"Vzz_1e21_V_per_m2": -39.1, "asymmetry": 0.63, "Vzz_axis": "at 19° to its shortest bond (to S)", "isotope": "201Hg", "quadrupole_coupling_size_MHz": 366, "highest_NQR_line_MHz": 194}, "C1": {"Vzz_1e21_V_per_m2": 2.5, "asymmetry": 0.29}, "C2": {"Vzz_1e21_V_per_m2": 2.99, "asymmetry": 0.13}, "C3": {"Vzz_1e21_V_per_m2": -2.66, "asymmetry": 0.56}, "C4": {"Vzz_1e21_V_per_m2": 2.94, "asymmetry": 0.15}, "S": {"Vzz_1e21_V_per_m2": -21.0, "asymmetry": 0.68, "isotope": "33S", "quadrupole_coupling_size_MHz": 35.2, "highest_NQR_line_MHz": 18.9}}}, "ground_state": {"method": "r²SCAN+rVV10", "program": "dft", "energy_above_hull_meV_per_atom": 149, "magnetic_order": "none"}, "run_times": {"this_property": ["r²SCAN+rVV10 single point with electric field gradients (50 atoms, 100 k-points): 86 s on 4 vCPUs (Intel Xeon)."]}}